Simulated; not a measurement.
{"formula": "Sr2YWO6", "space_group": "C2/m", "property": "relaxed structure and formation energy", "method": {"name": "r²SCAN+U (U = 3 eV on W)", "program": "dft", "known_error": "On oxides and halides with a U in our tests, it missed measured formation enthalpies by 0.03 eV per atom and volumes by 1% on average. Its competing phases and elements may have used one too. Put on one zero, their energies agreed within 0.13 meV per atom in nine of ten, but about one magnetic run in fifty ended in another state."}, "notes": ["A learned potential took the relaxation's first steps, and DFT finished it. No distortion of lower symmetry was looked for, except any that an order of spins or orbitals brings, so the crystal may be unstable against one.", "The values with spin–orbit coupling rest on a further run, with no atom moved and the spins started along c. All the others leave it out.", "The hull is built from a list of measured and predicted phases of these elements, in the same method. Most of those were relaxed by a learned potential and then loosely by DFT, which in a few left the potential's cell as it was.", "The energies of the metals with a U, and of O₂, F₂ and Cl₂, each have a shift that is fitted to measured formation enthalpies.", "A label such as O1 counts that element's sites, in the structure's order.", "The formation energy is relative to fcc Sr (ferromagnetic in r²SCAN, unlike the real metal; the moments lower that metal by about 8 meV per Sr atom), hcp Y (ferromagnetic in r²SCAN, unlike the real metal; the moments lower that metal by about 40 meV per Y atom), W's fitted energy and O₂'s fitted energy.", "Its gap is called direct or indirect in the zone of the magnetic cell, which is twice as large as the crystal's primitive cell and folds its bands.", "The formation energy isn't corrected for spin–orbit coupling.", "The gap in r²SCAN+U may be too narrow, but a U on Mo or W can also open a gap in a crystal that is really a metal.", "The magnetic orders were compared without spin–orbit coupling, which is strong on W, and can change which is lowest.", "r²SCAN+U can choose the wrong magnetic order, or give one to a crystal that really has none.", "A U can give moments to a compound with one d electron that really has none, as it does the metal SrVO₃, and VO₂, whose ions really pair."], "caution": "Some of these results are doubtful; see the notes after them.", "values": {"formation_energy_eV_per_atom": -3.143, "energy_above_hull_meV_per_atom": 17, "band_gap_eV": 1.33, "gap_is_direct": false, "least_direct_gap_eV": 1.39, "density_g_per_cm3": 6.44, "volume_Å3_per_atom": 14.02, "magnetic_order": "antiferromagnetic", "kind_of_order_is_decided_in_this_method": true, "net_moment_μB_per_formula_unit": 0.0, "band_gap_with_spin_orbit_eV": 1.31, "dimensions_of_bonding": 3, "is_polar": false, "nearest_neighbours_Å": {"W–O": 1.92, "Y–O": 2.22, "Sr–O": 2.54}, "neighbours": {"Sr": "12 O (5 at 2.54 to 2.60 and 7 at 3.00 to 3.37 Å) [distorted SrO₁₂ cuboctahedron]", "Y": "6 O (4 at 2.22 and 2 at 2.26 Å) [YO₆ octahedron]", "W": "6 O (2 at 1.92 and 4 at 2.02 Å) [WO₆ octahedron]", "O1": "1 W at 1.92 Å, 1 Y at 2.26 Å and 3 Sr (1 at 2.54 and 2 at 3.00 Å)", "O2": "1 W at 2.02 Å, 1 Y at 2.22 Å and 4 Sr (2 at 2.58 to 2.60 and 2 at 3.20 to 3.28 Å)"}, "shortest_distances_of_other_pairs_Å": {"Sr–W": 3.49, "Sr–Y": 3.5}, "lowest_mixture_of_other_formulas": [{"formula": "Sr3WO6", "space_group": "Cc", "share_of_atoms": 0.433, "formation_energy_eV_per_atom": -2.989, "structure_is_from": "the Materials Project"}, {"formula": "Sr7W4O19", "space_group": "C2/m", "share_of_atoms": 0.3, "formation_energy_eV_per_atom": -2.918, "structure_is_from": "the Materials Project"}, {"formula": "Y2O3", "space_group": "Ia-3", "share_of_atoms": 0.25, "formation_energy_eV_per_atom": -3.96, "structure_is_from": "the Materials Project"}, {"formula": "W", "share_of_atoms": 0.017}], "energy_above_that_mixture_meV_per_atom": 17}, "structure": {"cell": {"a": 9.971, "b": 5.873, "c": 5.891, "beta": 125.62}, "sites": [["Sr", "4i", 0.2477, 0, 0.7315], ["Y", "2a", 0, 0, 0], ["W", "2d", 0, 0.5, 0.5], ["O", "4i", 0.2721, 0, 0.1854], ["O", "8j", 0.0491, 0.2604, 0.3126]], "relaxed_in": "r²SCAN+U (U = 3 eV on W)", "before_relaxation": {"source": "a calculated one from the Alexandria database", "space_group": "C2/m", "cell": {"a": 10.112, "b": 5.95, "c": 5.949, "beta": 125.52}, "sites": [["Sr", "4i", 0.2479, 0, 0.73], ["Y", "2a", 0, 0, 0], ["W", "2d", 0, 0.5, 0.5], ["O", "4i", 0.2706, 0, 0.1808], ["O", "8j", 0.0512, 0.2598, 0.3141]]}}, "notes_on_the_results": {"notes": ["Through its 12 O, Sr shares faces with 6 Sr, 4 Y and 4 W, and corners with 12 Sr. Through its 6 O, Y shares faces with 8 Sr, and corners with 6 W. Through its 6 O, W shares faces with 8 Sr, and corners with 6 Y.", "Another structure of this formula, one from the Materials Project in space group R-3m, lies 57 meV per atom above the crystal.", "The lowest calculated mixture of competing phases rests on the fitted energy of W, with which that metal's compounds are usually off by 0.1 eV for each of its atoms, and seldom by over 0.3. Alloys and other metal-rich compounds of W are left out in r²SCAN+U, and one of them might lower the mixture.", "Occupations of the d shells' natural orbitals, out of 1 for each spin, with U = 3 eV on W: W, majority 0.97, 0.39, 0.35, 0.30, 0.29 and minority 0.37, 0.35, 0.27, 0.26, 0.22.", "The electrons with a U may settle in several states, and this is the lowest that a search found in this cell."]}, "run_times": {"relaxation_and_ground_state": ["The learned potential PET-MAD, first guess at the structure, which DFT may not use (10 atoms): 11 s on 4 vCPUs (Intel Xeon).", "r²SCAN+U single point, 6 runs: from 9 s (10 atoms, 4×4×4 k-mesh, light settings) to 25 s (20 atoms, 24 k-points, spin-polarised, light settings) on 4 vCPUs (AMD EPYC), summing to 1.8 min.", "r²SCAN+U single point, 6 runs (20 atoms, spin-polarised): from 9 s (32 k-points, light settings) to 42 s (175 k-points) on 16 vCPUs (AMD EPYC), summing to 94 s.", "r²SCAN+U search for the lowest filling of the orbitals, 2 runs (spin-polarised, light settings): 17 s (20 atoms, 8 k-points) and 1.9 min (10 atoms, 16 k-points) on 4 vCPUs (AMD EPYC).", "r²SCAN+U relaxation, 4 runs (10 atoms, spin-polarised): from 21 s (5×5×5 k-mesh, 5 steps) to 28 s (350 k-points, 2 steps) on 16 vCPUs (AMD EPYC), summing to 1.7 min.", "r²SCAN+U single point with band energies, 3 runs (20 atoms, spin-polarised): from 11 s (24 k-points, bands at 13 k-points) to 53 s (175 k-points, bands at 131 k-points) on 16 vCPUs (AMD EPYC), summing to 1.9 min.", "r²SCAN+U+SOC single point with band energies (20 atoms, 24 k-points, bands at 13 k-points): 95 s on 16 vCPUs (AMD EPYC).", "Together these used 2.1 vCPU-hours."]}}